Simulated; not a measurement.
{"formula": "Ba2SrTeO6", "space_group": "R-3", "property": "band gap", "method": {"name": "HSE06, without phonons or spin–orbit coupling, but for the values that name the coupling", "program": "dft"}, "notes": ["The change that spin–orbit coupling makes to the gap is from HSE06 made self-consistent with it.", "Coordinates of k are in the reciprocal axes of the conventional cell."], "structure": {"cell": {"a": 6.113, "c": 14.745}, "sites": [["Ba", "6c", 0, 0, 0.2516], ["Sr", "3a", 0, 0, 0], ["Te", "3b", 0, 0, 0.5], ["O", "18f", 0.0399, 0.4721, 0.2422]], "relaxed_in": "r²SCAN", "starting_structure": "a calculated one from the Materials Project"}, "values": {"band_gap_eV": 5.28, "gap_type": "indirect", "valence_top_at": "zone-boundary point k = (0, 0.5, 1)", "conduction_bottom_at": "Γ", "least_direct_gap_eV": 5.41, "least_direct_gap_at": "Γ", "band_gap_with_spin_orbit_eV": 5.29, "least_direct_gap_with_spin_orbit_eV": 5.41}, "ground_state": {"method": "r²SCAN", "program": "dft", "energy_above_hull_meV_per_atom": 0, "band_gap_eV": 4.26, "band_gap_with_spin_orbit_eV": 4.27, "magnetic_order": "none"}, "notes_on_the_results": {"on_the_method": {"known_error": "In our tests on crystals other than halides to which it gave 4 to 6 eV, HSE06 missed 14 measured band gaps by 0.4 eV on average, nearly always too narrow, and 28 edges of absorption by as much, either way."}}, "run_times": {"this_property": ["HSE06 single point with band energies, 2 runs (10 atoms, 3×3×3 k-mesh): 18 s (bands at 1 k-point) and 32 s (bands at 4 k-points) on 16 vCPUs (AMD EPYC).", "HSE06+SOC single point with band energies (10 atoms, 3×3×3 k-mesh, bands at 1 k-point): 82 s on 16 vCPUs (AMD EPYC).", "Together these used 35 vCPU-minutes."]}}